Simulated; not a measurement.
{"formula": "Y7NiS5", "space_group": "Cmcm", "property": "relaxed structure and formation energy", "method": {"name": "r²SCAN", "program": "dft", "known_error": "On compounds other than oxides and halides in our tests, it missed measured formation enthalpies by 0.06 eV per atom and volumes by 1.6% on average. Its competing phases and elements may have used any of our builds. Put on one zero, their energies agreed within 0.13 meV per atom in nine of ten, but about one magnetic run in fifty ended in another state."}, "notes": ["A learned potential took the relaxation's first steps, and DFT finished it. No distortion of lower symmetry was looked for, except any that an order of spins or orbitals brings, so the crystal may be unstable against one.", "The hull is built from a list of measured and predicted phases of these elements, in the same method. Most of those were relaxed by a learned potential and then loosely by DFT, which in a few left the potential's cell as it was.", "In our tests the cohesive energies of 22 transition metals missed by 0.4 eV per atom on average, and a compound carries its elements' errors in proportion.", "The states at the Fermi level are averaged over about 0.1 eV.", "A label such as Y1 counts that element's sites, in the structure's order.", "Our list of phases has no other structure of this formula, so none was compared."], "values": {"formation_energy_eV_per_atom": -1.812, "energy_above_hull_meV_per_atom": 11, "cohesive_energy_eV_per_atom": 5.52, "band_gap_eV": 0.0, "states_at_fermi_level_per_eV_per_atom": 0.47, "unenhanced_sommerfeld_coefficient_mJ_per_K2_per_mol_of_atoms": 1.1, "density_g_per_cm3": 4.82, "volume_Å3_per_atom": 22.29, "magnetic_order": "none", "dimensions_of_bonding": 3, "is_polar": false, "nearest_neighbours_Å": {"Y–S": 2.71, "Y–Ni": 2.79}, "neighbours": {"Y1": "2 Ni at 2.79 Å and 2 S at 2.80 Å", "Y2": "5 S (2 at 2.73, 2 at 2.75 and 1 at 2.86 Å) and 1 Ni at 3.54 Å [YS₅ square pyramid]", "Y3": "3 S (1 at 2.75 and 2 at 2.80 Å), 2 Ni at 2.90 Å and 1 Y at 3.33 Å", "Y4": "6 S at 2.71 to 2.76 Å [YS₆ octahedron]", "Ni": "8 Y (2 at 2.79, 4 at 2.90 and 2 at 3.54 Å)", "S1": "6 Y (4 at 2.75 and 2 at 2.86 Å)", "S2 and S3": "6 Y at 2.71 to 2.80 Å"}, "shortest_distances_of_other_pairs_Å": {"Ni–Ni": 3.84}, "lowest_mixture_of_other_formulas": [{"formula": "Y6NiS5", "space_group": "C2/m", "share_of_atoms": 0.923, "formation_energy_eV_per_atom": -1.974, "structure_is_from": "Alexandria"}, {"formula": "Y", "share_of_atoms": 0.077}], "energy_above_that_mixture_meV_per_atom": 11}, "structure": {"cell": {"a": 3.839, "b": 12.854, "c": 23.487}, "sites": [["Y", "4c", 0, 0.4591, 0.25], ["Y", "8f", 0, 0.0893, 0.6115], ["Y", "8f", 0, 0.194, 0.1791], ["Y", "8f", 0, 0.3618, 0.5369], ["Ni", "4c", 0, 0.8019, 0.25], ["S", "4a", 0, 0, 0], ["S", "8f", 0, 0.2761, 0.071], ["S", "8f", 0, 0.4488, 0.6418]], "relaxed_in": "r²SCAN", "before_relaxation": {"source": "a calculated one from the Alexandria database", "space_group": "Cmcm", "cell": {"a": 3.852, "b": 12.894, "c": 23.496}, "sites": [["Y", "4c", 0, 0.4577, 0.25], ["Y", "8f", 0, 0.0881, 0.6101], ["Y", "8f", 0, 0.1945, 0.1784], ["Y", "8f", 0, 0.3621, 0.537], ["Ni", "4c", 0, 0.8018, 0.25], ["S", "4a", 0, 0, 0], ["S", "8f", 0, 0.2761, 0.0709], ["S", "8f", 0, 0.4487, 0.6427]]}}, "notes_on_the_results": {"notes": ["Through its 2 to 6 S, each Y shares edges with 0 to 12 Y, and corners with 6 to 10 Y (Y–S–Y 86 to 180°). That count leaves out Ni.", "The formation energy is relative to hcp Y (ferromagnetic in r²SCAN, unlike the real metal; the moments lower that metal by about 40 meV per Y atom), ferromagnetic fcc Ni and orthorhombic S₈.", "The relaxed crystal is itself among the listed phases, one from Alexandria.", "No lower state came from starting with parallel spins."]}, "run_times": {"relaxation_and_ground_state": ["The learned potential PET-OMat, first guess at the structure, which DFT may not use (26 atoms): 9 s on 4 vCPUs (AMD EPYC).", "r²SCAN single point, 2 runs (26 atoms): 27 s (54 k-points, light settings) and 47 s (20 k-points, spin-polarised) on 4 vCPUs (Intel Xeon).", "r²SCAN single point, 3 runs (26 atoms): from 23 s (54 k-points, spin-polarised, light settings) to 74 s (216 k-points) on 16 vCPUs (Intel Xeon), summing to 2.2 min.", "r²SCAN relaxation, 2 runs (26 atoms): 20 s (80 k-points, 5 steps) and 61 s (216 k-points, 4 steps) on 16 vCPUs.", "r²SCAN single point with band energies (26 atoms, 80 k-points, bands at 90 k-points): 51 s on 16 vCPUs (Intel Xeon).", "Together these used 76 vCPU-minutes."]}}